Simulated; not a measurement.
{"formula": "La2YAuTe5", "space_group": "Cmc2_1", "property": "spontaneous polarisation and its reversal", "method": {"name": "r²SCAN+rVV10, with a search for a non-polar structure from which the Berry phase could be followed, at 0 K", "program": "The DFT code, with our own scripts for that search", "known_error": "In our tests on eight crystals a second program repeated the reference's energy within about 4 meV per atom, but those references all had sound paths to their crystals, and lay less than 200 meV per atom above them."}, "notes": ["The reference was relaxed with its symmetry held, and is given with its own axes, origin and order of sites.", "The search went on to far references, which take a large shear, or a shift of over 1.2 Å for some atom or 0.56 Å as a root mean square.", "Of three far references that were found, DFT was given only the two that a learned potential, PET-OMat, chose after relaxing each itself. No value here is the potential's.", "References were sought only in the crystal's primitive cell. An antipolar order that needs a larger cell wasn't tried, and could lie far lower, even below the crystal.", "The values leave out spin–orbit coupling.", "The remaining notes are on the crystal's structure and ground state.", "The ground state's band edges weren't searched for again with spin–orbit coupling, so its gap with that may be too wide. The ground state's two gaps alone don't show whether spin–orbit coupling has inverted the bands.", "Without spin–orbit coupling, a narrow gap in r²SCAN+rVV10 of a compound of Sb, Te, Hg or Tl can be too wide as well as too narrow."], "caution": "Some of these results are doubtful; see the notes after them.", "values": {"spontaneous_polarisation_μC_per_cm2": null, "switching_barrier_upper_bound_meV_per_atom": null, "polar_well_depth_upper_bound_meV_per_atom": 46.4, "ideal_switching_field_upper_bound_MV_per_cm": null, "reference_energy_above_the_crystal_meV_per_atom": 46.4, "reference_structure": {"space_group": "Cmcm", "cell": {"a": 4.476, "b": 18.684, "c": 13.394}, "sites": [["La", "8f", 0, 0.3868, 0.0709], ["Y", "4c", 0, 0.6919, 0.25], ["Au", "4c", 0, 0.0893, 0.25], ["Te", "4a", 0, 0, 0], ["Te", "4c", 0, 0.5116, 0.25], ["Te", "4c", 0, 0.8526, 0.25], ["Te", "8f", 0, 0.1977, 0.0869]]}}, "structure": {"cell": {"a": 4.397, "b": 19.082, "c": 13.211}, "sites": [["La", "4a", 0, 0.1141, 0], ["La", "4a", 0, 0.1225, 0.378], ["Y", "4a", 0, 0.1889, 0.6788], ["Au", "4a", 0, 0.4278, 0.2328], ["Te", "4a", 0, 0.0386, 0.6217], ["Te", "4a", 0, 0.2904, 0.0184], ["Te", "4a", 0, 0.3043, 0.3454], ["Te", "4a", 0, 0.3533, 0.687], ["Te", "4a", 0, 0.4996, 0.9134]], "relaxed_in": "r²SCAN+rVV10", "starting_structure": "a calculated one from the Alexandria database"}, "ground_state": {"method": "r²SCAN+rVV10", "program": "dft", "energy_above_hull_meV_per_atom": 30, "magnetic_order": "none"}, "notes_on_the_results": {"notes": ["Those differ slightly, which adds to the error of any difference between the runs, and can by itself fail a check.", "No polarisation or barrier is given. The reference is a non-polar structure halfway to the reversed crystal, but it has no gap, or one under 0.15 eV, in r²SCAN+rVV10 (whose gaps are usually too narrow). Each atom is taken straight to a nearby place of its kind in the reversed copy, so routes on which a group turns far, and most on which layers slide, aren't tried.", "A far one, in space group C2/c, lies 218 meV per atom above the crystal. It gives no polarisation, since it has no gap, or one under 0.15 eV, in r²SCAN+rVV10 (whose gaps are usually too narrow).", "A far one, in space group P2_1/c, lies 382 meV per atom above the crystal. It gives no polarisation, since on the way to it the gap closes, or falls under 0.15 eV, in r²SCAN+rVV10 (whose gaps are usually too narrow)."]}, "run_times": {"this_property": ["r²SCAN+rVV10 relaxation, 7 runs (18 atoms): from 23 s (80 k-points, 2 steps) to 81 s (81 k-points, 6 steps) on 16 vCPUs, summing to 5.6 min.", "r²SCAN+rVV10 single point, 2 runs (18 atoms): 38 s (192 k-points) and 41 s (180 k-points) on 16 vCPUs (Intel Xeon).", "r²SCAN+rVV10 single point with band energies, 5 runs (18 atoms): from 20 s (120 k-points, bands at 9 k-points) to 1.9 min (120 k-points, bands at 100 k-points) on 16 vCPUs, summing to 3.7 min.", "r²SCAN+rVV10 single point with Berry-phase polarisation, 4 runs (18 atoms, 72 k-points): 2.1 to 4.4 min each on 16 vCPUs, summing to 13 min.", "r²SCAN+rVV10 single point with Berry-phase polarisation, 10 runs (18 atoms, 72 k-points): 23 to 54 s each on 16 vCPUs, summing to 6.0 min.", "The learned potential PET-OMat, screening of polarisation-switching paths (18 atoms, 3 paths): 28 s on 4 vCPUs (AMD EPYC).", "r²SCAN+rVV10 single point with Berry-phase polarisation, stopped by an error, 2 runs (18 atoms, 72 k-points): 1.9 to 2.1 min each on 16 vCPUs (Intel Xeon).", "Together these used 9.0 vCPU-hours."]}}